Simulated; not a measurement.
{"formula": "CoAl5", "space_group": "I4/mcm", "property": "plasma frequency and Fermi velocity", "method": {"name": "r²SCAN", "program": "The DFT code and BoltzTraP2 26.3.1", "known_error": "In our tests on 28 metals, its plasma frequencies missed the measured ones by 13% in the median and were mostly too high, most of all in the magnets Fe and FeSn, at 1.7 and 2.6 times the measured."}, "notes": ["BoltzTraP2 interpolated the bands from 288 irreducible k-points. The sums over the Fermi surface are at 300 K, without spin–orbit coupling. The plasma frequency is Drude's, unscreened. All electrons are taken to have one mean free path λ, which isn't calculated. Correlations that make electrons heavier are left out.", "The remaining notes are on the crystal's structure and ground state.", "r²SCAN puts the magnetic metals Cr, Fe and Co too low in energy beside many of their compounds, so one that has been made can seem unstable, most of all where that element is among its competing phases."], "structure": {"cell": {"a": 6.228, "c": 9.465}, "sites": [["Co", "4a", 0, 0, 0.25], ["Al", "4c", 0, 0, 0], ["Al", "16l", 0.1566, 0.6566, 0.1458]], "relaxed_in": "r²SCAN", "starting_structure": "a calculated one, made by putting other elements into a structure from the Materials Project or the Crystallography Open Database and relaxing it with the learned potential PET-OMat"}, "values": {"plasma_frequency_eV": 2.64, "rms_fermi_velocity_1e5_m_per_s": 4.1, "resistivity_times_mean_free_path_1e-16_ohm_m2": 30.1, "lowest_plasma_frequency_eV": 2.14, "highest_plasma_frequency_eV": 2.86, "resistivity_times_mean_free_path_along_best_axis_1e-16_ohm_m2": 25.8, "resistivity_times_mean_free_path_along_worst_axis_1e-16_ohm_m2": 45.2}, "ground_state": {"method": "r²SCAN", "program": "dft", "energy_above_hull_meV_per_atom": 30, "magnetic_order": "none"}, "notes_on_the_results": {"notes": ["The plasma frequency is 2.86 eV in the ab plane and 2.14 along c, with a root mean square of 2.64.", "The resistivity times λ is 25.8 × 10⁻¹⁶ Ω m² in the ab plane and 45.2 along c, with a harmonic mean of 30.1."]}, "run_times": {"this_property": ["r²SCAN single point with band energies (12 atoms, 245 k-points, bands at 50 k-points): 20 s on 4 vCPUs (Intel Xeon).", "r²SCAN single point with band energies, 4 runs (12 atoms, 245 k-points): from 6 s (bands at 114 k-points) to 11 s (bands at 320 k-points) on 16 vCPUs (AMD EPYC), summing to 34 s.", "BoltzTraP2, band interpolation and Boltzmann transport, 3 runs (12 atoms, 5 bands): from 4 s (50 irreducible k-points) to 5 s (288 irreducible k-points) on 4 vCPUs (Intel Xeon), summing to 13 s.", "Together these used 11 vCPU-minutes."]}}